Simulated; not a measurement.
{"formula": "Ag3AsS3", "space_group": "R3c", "property": "elastic stiffness", "method": {"name": "r²SCAN, from the stresses under small strains with the atoms relaxed, at 0 K", "program": "dft", "known_error": "In our tests of r²SCAN on semiconductors and insulators without moments, the bulk modulus was typically 6% from the measured one (167 crystals), and the shear modulus 4%, mostly too high (57)."}, "notes": ["The remaining notes are on the crystal's structure and ground state.", "r²SCAN puts Cu's and Ag's filled d levels too high, so such a compound's gap is typically 0.6 to 1.1 eV too narrow, and can close."], "caution": "Some of these results are doubtful; see the notes after them.", "values": {"bulk_modulus_GPa": null, "shear_modulus_GPa": null, "young_modulus_GPa": null, "poisson_ratio": null, "elastically_stable": null, "elastic_constants_GPa": null, "density_g_per_cm3": 5.41}, "measured": ["The measured hardness is 1.01 GPa, a Vickers hardness, under 0.2 N, on the basal face, by microhardness testing, on a single crystal (Sveshnikova et al., 1971).", "A hardness depends on the load, and on the sample's defects and grain size.", "Measured: density 5.63 g/cm³ (proustite, single crystal).", "Measured: density 5.55 g/cm³ (proustite).", "Measured: density 5.6 g/cm³ (proustite, specific gravity, rounded)."], "structure": {"cell": {"a": 10.733, "c": 9.138}, "sites": [["Ag", "18b", -0.0374, 0.3757, 0], ["As", "6a", 0, 0, 0.3829], ["S", "18b", 0.1159, 0.2155, 0.5026]], "relaxed_in": "r²SCAN", "starting_structure": "a calculated one from the Materials Project"}, "ground_state": {"method": "r²SCAN", "program": "dft", "energy_above_hull_meV_per_atom": 0, "magnetic_order": "none"}, "notes_on_the_results": {"notes": ["A strain of about 1% moves atoms by up to 0.17 Å, too far for the stresses to be taken as linear in it, so there are no reliable elastic constants. The crystal is very soft along that motion, or unstable. Atoms of the site Ag move furthest, one of them roughly along b, under the strain ε₃ = −1%, ε₄ = −0.7%, ε₅ = +1.3% (x along a and y in the plane of a and b).", "A linear fit to the stresses all the same gives, in GPa, C₁₁ = 41.4, C₁₂ = 42.0, C₁₃ = 29.1, C₃₃ = 30.2, C₄₄ = −0.5, C₁₄ = −12.6 (atoms relaxed under strains of about 1%, x along a and y in the plane of a and b). By those the crystal would be mechanically unstable. These numbers may be far off, and don't count as results.", "The remaining notes are on the crystal's structure and ground state.", "The crystal's relaxation moved far from the starting structure."]}, "run_times": {"this_property": ["r²SCAN relaxation in a fixed cell for the elastic constants, 4 runs (14 atoms, 80 k-points): from 44 s (7 steps) to 51 s (8 steps) on 16 vCPUs (AMD EPYC), summing to 3.2 min."]}}